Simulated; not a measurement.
{"formula": "La4Bi3", "space_group": "I-43d", "property": "surface energy and work function", "of": {"face": "(1 0 0)", "termination": "half a plane of Bi, with 2 La at 0.70 Å beneath it as cut"}, "method": {"name": "r²SCAN+rVV10 on a slab", "program": "dft", "known_error": "In our r²SCAN tests on four faces of Fe and Ni, work functions were 0.25 to 1.0 eV too low, and Fe's mean surface energy matched measurement; other magnets' are untested."}, "notes": ["Those differ slightly, which adds to the error of any difference between the runs, and can by itself fail a check.", "The slab was started in the crystal's magnetic order, and no other was tried at the face.", "The surface stress is rough: in our test on one face of a metal, it went from 0.8 to 1.9 N/m with the mesh and the thickness.", "The cut leaves half of one plane on each side, and a face that ends in a whole plane can have very different values.", "The cut breaks 16.5 La–Bi (3.28 to 3.55 Å) and 4.1 La–La (3.80 Å) bonds per nm², for the two new faces together.", "The slab is bare and stoichiometric. A learned potential (PET-OMat) chose its cut and starting positions, from which r²SCAN+rVV10 relaxed it. A reconstruction may have been missed, and no other thickness was tried.", "The values leave out spin–orbit coupling."], "caution": "The crystal's structure or ground state is in some doubt; see the notes after the results.", "values": {"surface_energy_J_per_m2": 0.97, "work_function_eV": 3.17, "tensile_surface_stress_averaged_over_directions_N_per_m": 0.3, "outer_atoms_move_out_from_slab_middle_A": {"Bi": -0.14}}, "structure": {"cell": {"a": 9.86}, "sites": [["La", "16c", 0.0707, 0.0707, 0.0707], ["Bi", "12a", 0.375, 0, 0.25]], "relaxed_in": "r²SCAN+rVV10", "starting_structure": "a calculated one from the Materials Project", "slab": {"atoms": 42, "thickness_A": 14.8, "surface_cell": {"a": 9.86, "b": 9.86, "gamma": 90.0}}}, "ground_state": {"method": "r²SCAN+rVV10", "program": "dft", "energy_above_hull_meV_per_atom": 16, "magnetic_order": "ferromagnetic"}, "notes_on_the_results": {"notes": ["Another cut of this face gives 0.93 J/m², as the mean of its two sides.", "Another cut of this face gives 0.9 J/m², as the mean of its two sides.", "The remaining notes are on the crystal's structure and ground state.", "DFT often gives a metal weak moments that the real one lacks, so this one's may not be real."]}, "run_times": {"this_property": ["The learned potential PET-OMat, first guess at the structure, which DFT may not use (14 atoms): 7 s on 4 vCPUs (Intel Xeon).", "The learned potential PET-OMat, screening and relaxations of candidate slabs, 3 runs (at most 96 atoms): from 64 s (1 face) to 1.7 min (8 faces) on 16 vCPUs, summing to 4.2 min.", "r²SCAN+rVV10 relaxation in a fixed cell, 4 runs (spin-polarised, cell with vacuum): from 5.2 min (28 atoms, 25 k-points, 6 steps) to 12 min (42 atoms, 15 k-points, 5 steps) on 16 vCPUs (AMD EPYC), summing to 33 min.", "r²SCAN+rVV10 relaxation in a fixed cell (56 atoms, 15 k-points, spin-polarised, cell with vacuum, 5 steps): 23 min on 32 vCPUs (AMD EPYC).", "r²SCAN+rVV10 relaxation in a fixed cell (42 atoms, 16 k-points, spin-polarised, cell with vacuum, 7 steps): 16 s on one H100 GPU.", "r²SCAN+rVV10 single point, 4 runs (spin-polarised): from 8.9 min (14 atoms, 476 k-points) to 72 min (28 atoms, 49 k-points, cell with vacuum) on 16 vCPUs (AMD EPYC), summing to 3.1 h.", "r²SCAN+rVV10 single point (28 atoms, 238 k-points, spin-polarised): 26 min on 32 vCPUs (AMD EPYC).", "r²SCAN+rVV10 single point, 5 runs (spin-polarised): from 10 s (14 atoms, 504 k-points) to 41 s (84 atoms, 18 k-points, cell with vacuum) on one H100 GPU, summing to 99 s.", "r²SCAN+rVV10 single point, 2 runs (spin-polarised, cell with vacuum): 6.4 min (42 atoms, 36 k-points) and 19 min (84 atoms, 14 k-points) on 32 vCPUs (AMD EPYC).", "r²SCAN+rVV10 single point (14 atoms, 490 k-points, spin-polarised): 6.8 min on 16 vCPUs (AMD EPYC).", "r²SCAN+rVV10 relaxation in a fixed cell, 2 runs (84 atoms, spin-polarised, cell with vacuum, 4 steps): 5.0 h (8 k-points) and 8.1 h (10 k-points) on 32 vCPUs.", "r²SCAN+rVV10 single point (28 atoms, 238 k-points, spin-polarised): 5.0 min on 32 vCPUs (AMD EPYC).", "r²SCAN+rVV10 single point, with its SCF unconverged (56 atoms, 28 k-points, spin-polarised, cell with vacuum): 4.0 h on 32 vCPUs (AMD EPYC).", "r²SCAN+rVV10 single point, out of memory (56 atoms, 28 k-points, spin-polarised, cell with vacuum): 7 s on 32 vCPUs (AMD EPYC).", "r²SCAN+rVV10 single point, unfinished (56 atoms, 28 k-points, spin-polarised, cell with vacuum): 5.0 h on 32 vCPUs (AMD EPYC).", "Together these used 809 vCPU-hours and 1.9 min of an H100.", "These runs were for 8 cuts of its faces together."]}}